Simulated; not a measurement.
{"formula": "ScMg2Au4Al", "space_group": "R-3m", "property": "electric field gradients and quadrupole couplings", "method": {"name": "r²SCAN", "program": "dft", "known_error": "In our tests on 74 crystals, 83 quadrupole couplings of various elements lay typically 10% from the measured ones, and within 25% four times in five, though small ones can be far off."}, "notes": ["Spin–orbit coupling is left out, which can move the gradients at and beside Au. In our tests it moved some heavy elements' by next to nothing, and Bi's in Bi₂Se₃ by over half."], "caution": "Some of these results are doubtful; see the notes after them.", "structure": {"cell": {"a": 4.599, "c": 23}, "sites": [["Sc", "3a", 0, 0, 0], ["Mg", "6c", 0, 0, 0.2494], ["Au", "6c", 0, 0, 0.1263], ["Au", "6c", 0, 0, 0.3818], ["Al", "3b", 0, 0, 0.5]], "relaxed_in": "r²SCAN", "starting_structure": "a calculated one from the Alexandria database"}, "values": {"sites": null}, "ground_state": {"method": "r²SCAN", "program": "dft", "energy_above_hull_meV_per_atom": 68, "magnetic_order": "none"}, "notes_on_the_results": {"notes": ["The gradients are for atoms at rest. Vzz is the tensor's principal value of largest size, in 10²¹ V/m², and η its asymmetry. C_Q is the size of eQVzz/h, for ¹⁹⁷Au, which has spin 3/2 and Q = +547 mb (Stone, IAEA, INDC(NDS)-0833, 2021). A site's number counts its element's sites in the structure's order. None is given as a value, since a gradient at Au didn't settle.", "The gradient at Au1 didn't settle, since its Vzz of about +0.21 changes by 0.11 on a coarser mesh of k-points.", "At Au2, Vzz = −2.76 along c (towards a neighbouring Al) and η = 0, so ¹⁹⁷Au has C_Q = 36.5 MHz and its NQR line at 18.2 MHz. A coarser mesh of k-points changes it by 5%.", "By Löwdin's projections, Au2's d orbitals hold 9.70 electrons, and dxy + dx²−y² − (dxz + dyz)/2 − dz² is +0.03, with z along the axis of Vzz. These counts move charge from anions to cations, so they compare only between sites with like neighbours, and to about 0.03 electron. A positive imbalance makes Vzz more positive, but uneven p orbitals, which aren't counted, often outweigh it.", "Vzz at other sites: Sc −1.03, Mg +0.48, Al +0.02.", "At another element's site that isn't called unsure, a coarser mesh of k-points may change the gradient by up to a quarter, or by 0.04 × 10²¹ V/m² where it is small."]}, "run_times": {"this_property": ["r²SCAN single point with electric field gradients (8 atoms, 2,916 k-points, 800 eV cutoff): 30 s on 16 vCPUs (AMD EPYC).", "r²SCAN single point with electric field gradients (8 atoms, 1,372 k-points, 800 eV cutoff): 54 s on 4 vCPUs (AMD EPYC).", "r²SCAN single point (8 atoms, 784 k-points): 20 s on 4 vCPUs (AMD EPYC).", "Together these used 13 vCPU-minutes."]}}